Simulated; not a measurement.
{"reaction": "[Ce(NH₃)(H₂O)₈]⁴⁺ + e⁻ ⇌ [Ce(NH₃)(H₂O)₈]³⁺", "what": "Reduction of Ce(IV) with 1 × ammonia, at a net charge of +4, to Ce(III), with no proton", "ligand": {"name": "ammonia", "as_a_neutral_molecule": "NH₃", "SMILES_without_its_movable_protons,_and_with_its_donors_numbered": "[NH3:1]"}, "about": "An equilibrium in water at 25 °C and infinite dilution, of the sort that decides what wet etches, cleans and polishes dissolve and keep in solution. A complex here has one central atom, and is given in its lowest form found, with whatever number of bound waters that has. Ions and ligands are crossed to fill series, so many of these species would really precipitate, polymerise or react further, or form too slowly to be seen, and none of that is considered.", "series": ["Reduction of M(IV) with 1 × ammonia, at a net charge of +4, to M(III), with no proton", "Reduction of Ce(IV) with 1 × L, at a net charge of +4, to Ce(III), with no proton", "Reduction of Ce(IV) with n × ammonia, at a net charge of +4, to Ce(III), with no proton", "Reduction of Ce(IV) with 1 × ammonia, at a net charge of q, to Ce(III), with no proton"], "method": {"solvent": "There are two models of the water, both inside a continuum. The fuller one gives each solute 12 explicit outer waters, beyond any that are bound to its centre. The other has no outer waters. The continuum has no hydrogen bonds, and hydrates small or highly charged ions too weakly, so without outer waters a reaction that neutralises charge is often too favourable by many powers of ten.", "structures": "The learned potential OrbMol-v2, with a cheap continuum and corrections from DFT, searched the number of bound waters, the donors, the protons' places, the shape and the conformation. The lowest forms were then relaxed in B3LYP-D4 by PySCF, in C-PCM water with SMD's radii, with def2-SVP on H to F, def2-TZVP on heavier atoms (less the main groups' f functions), and diffuse functions on N, chalcogens and halogens. They were ranked by their free energy in ωB97M-V, the main method, less 8 kJ/mol for each bound water, which is our estimate of its gain from outer waters. The lowest was given outer waters, as were any close second and any likely form with one or two more bound waters, which may last only among outer ones. The lowest of those was then taken, by that method and the potential's vibrations, or by DFT's own where those were in doubt. It's used in every method. The model with no outer waters uses the form from which that cluster was begun, which needn't be its own lowest. Except under its clusters, a species is described below as it is with no outer waters.", "outer_waters": "The learned potential searched about 250 arrangements of the outer waters on that form, and B3LYP-D4 relaxed the whole of the likeliest cluster in which the solute keeps its protons and ligands. Its vibrations are from one-sided differences of DFT's forces, less the potential's estimate of their anharmonic error. A solute X has the chemical potential of X(H₂O)₁₂, less that of (H₂O)₁₂ at a twelfth of the liquid's concentration. One minimum so stands for the liquid's many arrangements. Bound waters may come off as it relaxes, which leaves more than 12 outer ones, and those further ones are subtracted at water's own chemical potential. The solute's conformation isn't searched again among the waters, so it may keep an inner hydrogen bond that they would really open. A free ligand, or an ion with only water's ligands, usually has the mean of two or three independent searches. Any CCSD(T) value with outer waters is ωB97M-V's, plus what CCSD(T) changes in the reaction without them, in which each proton is for this counted as H₃O⁺ less H₂O. There is none if a species has another form among the waters.", "free_energies": "All methods share the terms for nuclear motion: a rigid rotor with B3LYP-D4's unscaled harmonic vibrations, from differences of its forces, with Grimme's free-rotor entropy for modes under about 100 cm⁻¹. Small imaginary wavenumbers, which waters' nearly free turns often give, count as real. The terms include the spin's multiplicity and the symmetry number, which for a complex and its clusters is that of its donors on the nearest ideal polyhedron, halved if it's chiral and its ligand isn't. A linear complex has the whole molecule's, if that is larger. Other forms, conformers and orbital degeneracy aren't counted. Solutes are at 1 mol/L, and water is the pure liquid.", "stand_ins": "So it searched again, with a closed-shell element standing in for the centre, for the forms and outer waters of [Ce(NH₃)(H₂O)₈]⁴⁺, and for the forms and outer waters of [Ce(NH₃)(H₂O)₈]³⁺. DFT relaxed both results with the real element, and the second was taken if it was clearly lower or a new form.", "energies": "Final energies are single points by PySCF, in the def2-TZVPD basis with density fitting, in SMD's continuum of water at 25 °C, with SMD18's radii for Br and I and at least 2 Å for each metal. Elements past Kr have def2's scalar-relativistic core potentials, and there is no other relativity, no spin–orbit coupling and no counterpoise correction. The second continuum is C-PCM, with 1.2 times the van der Waals radii (1.32 Å for H, and at least 2.4 Å for metals) and no surface tensions. The values in a vacuum are on the same structures. There most ions with two or more negative charges don't bind their last electrons, which only the basis holds in. Ce has def2-TZVP, with no diffuse functions. Open shells are unrestricted. Several fillings of the centre's open shell were tried where its levels lie close. ", "water": "With outer waters, a water molecule's chemical potential is the step from (H₂O)₁₂ to (H₂O)₁₃, by the means of about 16 searches of each. Without them, it's that of one molecule in the continuum, at 55.34 mol/L.", "protons": "With outer waters, the proton's chemical potential is calculated, as the step from (H₂O)₁₂ to H⁺(H₂O)₁₂. Without them it isn't calculated: its hydration free energy is −1112.5 kJ/mol, which Tissandier and colleagues derived from measurements (as given by Kelly, Cramer and Truhlar, J. Phys. Chem. B 111, 408).", "electrons": "The electron is at the standard hydrogen electrode, with H₂ gas at 1 bar calculated in the same method.", "properties": "Charges, spins and Wiberg's bond orders are of ωB97M-V's orbitals in SMD, in intrinsic atomic orbitals that are built on the free atoms' Hartree–Fock orbitals. The frontier levels are that calculation's too, where the lowest empty one is often a diffuse state, and the dipole is about the centre of mass.", "tests": "Of 464 species that were searched again with twice the starts, 13 came out over 14 kJ/mol lower with outer waters, which is 2.5 powers of ten in a constant, and 13 as much higher. The largest fall was 25 kJ/mol. Of 925 searches of outer waters on ions that had several, 1 ended over 25 kJ/mol above their middle one, or the lower of two. Such a stray is left out, but wouldn't be noticed in a complex with a ligand, which nearly always has only one. In 189 reactions with no outer waters, ωB97M-V/def2-QZVPPD was 2.9 kJ/mol from the main method on average (4.2% of their free energies' mean size). In 189 reactions with no outer waters, ωB97M-V by Psi4 was 0.9 kJ/mol from the main method on average (1.3% of their free energies' mean size).", "runs": "The runs below include those on rival forms, whose warnings needn't apply to the forms that are used."}, "results": [{"model": "with 12 outer waters", "equation": "[Ce(NH₃)(H₂O)₈]⁴⁺ + e⁻ ⇌ [Ce(NH₃)(H₂O)₈]³⁺", "known_error": "Against 76 potentials that were measured, or follow from measured constants, ωB97M-V's values with 12 outer waters were 0.20 V off on average (34% of their mean size), with a mean error of +0.12. The other methods' average misses were: PBE0-D3(BJ) 0.19, r²SCAN-D4 0.31, CCSD(T) 0.08 (on 12). Between like-charged cases that differ only in the ion or the ligand, the 104 changes were off by 35% of their measured mean size, and 96% of the 83 of 0.2 V or more had the right sign. Within one oxidation state, the 46 changes were off by 14% of their measured mean size, and 100% of the 35 of 0.2 V or more had the right sign. The check of ωB97M-V, whose marks were 0.3 V, 50% and 85%, was passed. For the 3 with this ion, the mean error was +0.38. For the 5 with this ligand, the mean error was +0.09, with a standard deviation of 0.03. Too few have this case's charges to give an error for those.", "scatter": "Independent searches of one solute's outer waters scatter by about 6 kJ/mol, which here is a standard deviation of about 0.08 in the value.", "standard potential against the hydrogen electrode, in V": {"ωB97M-V": 2.25, "PBE0-D3(BJ)": 2.33, "r²SCAN-D4": 1.29}, "agreement": "The 3 methods agree in sign, and span 1.04, or 46% of ωB97M-V's value. They share the structures and the model of the water, whose errors aren't in that spread."}, {"model": "with no outer waters", "equation": "[Ce(NH₃)(H₂O)₈]⁴⁺ + e⁻ ⇌ [Ce(NH₃)(H₂O)₈]³⁺", "known_error": "Against 76 potentials that were measured, or follow from measured constants, ωB97M-V's values with no outer waters were 0.47 V off on average (83% of their mean size), with a mean error of +0.43. The other methods' average misses were: PBE0-D3(BJ) 0.36, r²SCAN-D4 0.27, LC-ωPBE-D3(BJ) 0.44, CCSD(T) 0.29 (on 12). Between like-charged cases that differ only in the ion or the ligand, the 104 changes were off by 29% of their measured mean size, and 99% of the 83 of 0.2 V or more had the right sign. Within one oxidation state, the 46 changes were off by 18% of their measured mean size, and 100% of the 35 of 0.2 V or more had the right sign. The check of ωB97M-V, whose marks were 0.3 V, 50% and 85%, was missed. For the 3 with this ion, the mean error was +0.79. For the 5 with this ligand, the mean error was +0.44, with a standard deviation of 0.12. Too few have this case's charges to give an error for those.", "standard potential against the hydrogen electrode, in V": {"ωB97M-V": 2.76, "PBE0-D3(BJ)": 2.62, "r²SCAN-D4": 1.68, "LC-ωPBE-D3(BJ)": 3.07}, "agreement": "The 4 methods agree in sign, and span 1.39, or 50% of ωB97M-V's value. They share the structures and the model of the water, whose errors aren't in that spread.", "in_another_continuum": {"ωB97M-V in C-PCM": 3.3}}], "free_energy's_parts_kJ_per_mol, with H₂ as the reductant": {"ωB97M-V energy in a vacuum": -413.0, "ωB97M-V SMD solvation": 1301.2, "the protons' cited hydration": -1112.5, "B3LYP-D4 nuclear motion, with spin and symmetry": -42.4, "total with no outer waters": -266.7, "ωB97M-V change to the model with outer waters": 49.3, "total with 12 outer waters": -217.4}, "species": [{"species": "[Ce(NH₃)(H₂O)₈]⁴⁺", "spin": "singlet", "coordination_number": 9, "shape": "tricapped trigonal prismatic", "bonds_to_the_centre": [{"donor": "NH₃", "B3LYP-D4_lengths_Å": [2.51], "ωB97M-V_bond_orders": [0.55]}, {"donor": "H₂O", "B3LYP-D4_lengths_Å": [2.435, 2.439, 2.443, 2.447, 2.453, 2.457, 2.465, 2.468], "ωB97M-V_bond_orders": [0.46, 0.46, 0.46, 0.45, 0.44, 0.44, 0.43, 0.43]}], "ωB97M-V_charges_e": {"Ce": 1.54, "NH₃": 0.35, "H₂O, on average": 0.26}, "most_positive_proton": {"on": "O", "ωB97M-V_charge_e": 0.445, "B3LYP-D4_bond_length_Å": 0.972}, "ωB97M-V_levels_eV": {"highest filled": -12.308, "lowest empty": -3.565}, "ωB97M-V_dipole_D": 2.03, "ωB97M-V_SMD_solvation_energy_kJ_per_mol": -3094.2, "B3LYP-D4_zero_point_energy_kJ_per_mol": 610.9, "symmetry_number": 1, "searched": {"relaxations by the learned potential": 396, "constitutions ranked by DFT": 14, "forms that DFT began to relax": 12}, "other_forms": [{"form": "[Ce(NH₃)(H₂O)₇]⁴⁺", "spin": "singlet", "shape": "square antiprismatic", "donors": {"NH₃": 1, "H₂O": 7}, "free_energy_above_it_with_no_outer_waters_kJ_per_mol": {"ωB97M-V": 5.6, "PBE0-D3(BJ)": -1.0, "r²SCAN-D4": 7.8, "LC-ωPBE-D3(BJ)": -2.6}}], "B3LYP-D4_harmonic_wavenumbers_cm⁻¹": "48i 31 59 74 80 89 96 116 121 129 136 146 150 151 162 165 176 182 194 199 205 210 216 228 236 240 246 252 255 271 283 300 318 327 335 349 351 382 393 397 431 509 524 542 544 558 559 576 598 628 671 1172 1541 1547 1551 1556 1566 1567 1571 1582 1588 1593 3436 3559 3566 3721 3722 3724 3725 3726 3729 3732 3734 3802 3807 3808 3810 3810 3813 3815 3818", "B3LYP-D4_atoms_Å": "Ce 0.000 0.000 0.000; N -1.748 1.792 -0.180; H -1.408 2.540 -0.792; H -2.635 1.447 -0.558; H -1.936 2.203 0.739; O 1.345 1.444 -1.434; O -2.126 -1.200 -0.087; O -0.925 0.091 -2.283; O -0.868 0.080 2.273; O 0.758 2.042 1.159; O 0.138 -2.202 1.072; O 2.230 -0.262 0.974; O 1.176 -1.526 -1.525; H -0.254 -2.962 0.608; H 0.396 2.318 2.018; H 1.863 -1.133 -2.091; H 2.293 1.526 -1.235; H -2.807 -1.004 -0.751; H -0.703 -0.691 -2.817; H 2.679 0.570 1.201; H -1.229 -0.746 2.638; H 0.997 -2.497 1.418; H -1.393 0.808 2.647; H 1.267 1.313 -2.394; H -2.591 -1.392 0.746; H -1.846 0.312 -2.502; H 1.563 -2.330 -1.140; H 2.877 -0.817 0.506; H 0.905 2.854 0.645", "forms_compared_with_outer_waters": {"about": "Each is from its own search, and as DFT left it. Their free energies are by ωB97M-V and the learned potential's vibrations, and are unsure by about 10 kJ/mol. ", "forms": [{"form": "[Ce(NH₃)(H₂O)₈]⁴⁺", "spin": "singlet", "shape": "tricapped trigonal prismatic", "donors": {"NH₃": 1, "H₂O": 8}, "free_energy_kJ_per_mol": 0}, {"form": "[Ce(NH₃)(H₂O)₇]⁴⁺", "spin": "singlet", "shape": "square antiprismatic", "donors": {"NH₃": 1, "H₂O": 7}, "free_energy_kJ_per_mol": 5}]}, "its_clusters_with_outer_waters": [{"hydrogen_bonds_given_to_the_outer_waters": 16, "hydrogen_bonds_taken_from_them": 1, "ωB97M-V_charge_on_them_e": 1.05, "B3LYP-D4_bonds_to_the_centre_Å": {"NH₃": [2.519], "H₂O": [2.386, 2.418, 2.442, 2.455, 2.48, 2.491, 2.497, 2.524]}, "ωB97M-V_chemical_potential_less_that_with_no_outer_waters_kJ_per_mol": -67.4}], "the_first_cluster's_B3LYP-D4_atoms_Å": "Ce 0.000 0.000 0.000; N -1.517 1.951 -0.486; H -1.011 2.676 -1.000; H -2.318 1.662 -1.050; H -1.861 2.363 0.383; O 1.470 1.232 -1.419; O -2.297 -0.852 -0.156; O -0.840 -0.071 -2.351; O -1.165 0.466 2.140; O 0.740 2.094 1.128; O -0.095 -2.028 1.312; O 2.231 -0.295 1.143; O 1.226 -1.665 -1.300; H 0.447 -2.798 1.014; H 1.013 1.937 2.051; H 2.162 -1.409 -1.502; H 2.369 1.390 -1.013; H -2.410 -1.547 -0.849; H -0.120 -0.012 -3.024; H 2.852 0.399 0.806; H -1.833 -0.208 2.413; H -0.041 -2.002 2.309; H -0.517 0.546 2.869; H 1.592 0.940 -2.359; H -2.665 -1.205 0.688; H -1.307 -0.920 -2.527; H 1.283 -2.563 -0.896; H 2.716 -1.149 1.018; H 1.361 2.772 0.766; O 1.253 0.557 3.574; H 1.816 0.198 2.850; H 1.850 0.947 4.231; O 0.074 -1.932 3.982; H 0.682 -2.600 4.335; H 0.554 -1.077 4.059; O 3.852 -1.350 -1.929; H 3.721 -1.604 -2.869; H 4.436 -0.560 -1.941; O 1.358 0.301 -3.926; H 1.934 -0.451 -4.203; H 1.306 0.903 -4.683; O 3.008 -1.825 -4.535; H 3.599 -1.727 -5.299; H 2.542 -2.663 -4.682; O 3.724 1.610 -0.066; H 3.610 2.567 0.106; H 4.504 1.474 -0.650; O -3.078 -1.448 2.391; H -3.978 -1.252 2.698; H -2.842 -2.299 2.795; O 5.614 0.847 -1.874; H 6.526 0.639 -1.614; H 5.696 1.381 -2.680; O -2.272 -2.418 -2.368; H -3.074 -2.551 -2.897; H -1.808 -3.270 -2.372; O 1.510 -3.894 0.224; H 2.443 -3.656 0.437; H 1.470 -4.850 0.075; O 3.774 -2.493 0.566; H 4.622 -2.614 1.018; H 3.984 -2.200 -0.352; O 2.512 4.042 0.353; H 2.306 4.547 -0.450; H 2.649 4.708 1.045"}, {"species": "[Ce(NH₃)(H₂O)₈]³⁺", "spin": "doublet", "spins_tried": ["doublet"], "ωB97M-V_⟨S²⟩": 0.75, "coordination_number": 9, "shape": "tricapped trigonal prismatic", "bonds_to_the_centre": [{"donor": "NH₃", "B3LYP-D4_lengths_Å": [2.654], "ωB97M-V_bond_orders": [0.35]}, {"donor": "H₂O", "B3LYP-D4_lengths_Å": [2.579, 2.598, 2.603, 2.609, 2.61, 2.618, 2.618, 2.637], "ωB97M-V_bond_orders": [0.31, 0.29, 0.29, 0.29, 0.29, 0.28, 0.28, 0.28]}], "ωB97M-V_charges_e": {"Ce": 1.49, "NH₃": 0.21, "H₂O, on average": 0.16}, "ωB97M-V_spin_on_the_centre": 1.01, "most_positive_proton": {"on": "O", "ωB97M-V_charge_e": 0.429, "B3LYP-D4_bond_length_Å": 0.971}, "ωB97M-V_levels_eV": {"highest filled": -9.198, "lowest empty": 0.155}, "ωB97M-V_dipole_D": 7.59, "ωB97M-V_SMD_solvation_energy_kJ_per_mol": -1793.0, "B3LYP-D4_zero_point_energy_kJ_per_mol": 596.5, "symmetry_number": 2, "searched": {"relaxations by the learned potential": 528, "constitutions ranked by DFT": 22, "forms that DFT began to relax": 12}, "other_forms": [{"form": "[Ce(NH₃)(H₂O)₇]³⁺", "spin": "doublet", "shape": "square antiprismatic", "donors": {"NH₃": 1, "H₂O": 7}, "free_energy_above_it_with_no_outer_waters_kJ_per_mol": {"ωB97M-V": -3.3, "PBE0-D3(BJ)": -8.8, "r²SCAN-D4": -3.0, "LC-ωPBE-D3(BJ)": -9.8}}, {"form": "[Ce(NH₃)(H₂O)₆]³⁺", "spin": "doublet", "shape": "capped octahedral", "donors": {"NH₃": 1, "H₂O": 6}, "free_energy_above_it_with_no_outer_waters_kJ_per_mol": {"ωB97M-V": 8.4, "PBE0-D3(BJ)": -1.7, "r²SCAN-D4": 13.1, "LC-ωPBE-D3(BJ)": -4.2}}], "B3LYP-D4_harmonic_wavenumbers_cm⁻¹": "52i 18 44 50 67 76 81 85 89 98 104 109 113 117 122 126 135 142 148 153 160 166 184 191 208 210 210 216 228 238 246 248 260 263 275 285 298 300 311 312 334 380 403 411 416 419 425 459 464 495 502 1154 1559 1561 1563 1570 1571 1572 1577 1587 1590 1603 3454 3571 3572 3756 3756 3757 3759 3760 3760 3761 3762 3835 3835 3836 3836 3839 3840 3840 3841", "B3LYP-D4_atoms_Å": "Ce 0.000 0.000 0.000; N 1.067 -1.748 1.688; H 1.632 -2.449 1.204; H 0.340 -2.260 2.193; H 1.671 -1.323 2.396; O 1.412 1.781 -1.283; O 1.488 1.259 1.689; O -0.441 -0.207 -2.573; O 2.069 -1.160 -1.071; O -0.798 -2.425 -0.484; O -2.592 -0.074 -0.480; O -1.370 -0.101 2.218; O -1.053 2.379 0.290; H 0.923 2.547 -1.622; H 1.937 1.459 -2.032; H 1.248 1.192 2.627; H 1.595 2.208 1.516; H -1.226 -0.700 -2.858; H -0.477 0.636 -3.052; H 2.244 -0.906 -1.992; H 2.919 -1.057 -0.613; H -1.565 -2.469 -1.076; H -0.138 -3.020 -0.874; H -3.164 0.353 0.178; H -2.821 0.346 -1.324; H -0.873 -0.034 3.049; H -2.050 0.588 2.277; H -1.696 2.638 -0.389; H -0.429 3.120 0.346", "forms_compared_with_outer_waters": {"about": "Each is from its own search, and as DFT left it. Their free energies are by ωB97M-V and the learned potential's vibrations, and are unsure by about 10 kJ/mol. ", "forms": [{"form": "[Ce(NH₃)(H₂O)₈]³⁺", "spin": "doublet", "shape": "capped square antiprismatic", "donors": {"NH₃": 1, "H₂O": 8}, "free_energy_kJ_per_mol": 0}, {"form": "[Ce(NH₃)(H₂O)₇]³⁺", "spin": "doublet", "shape": "square antiprismatic", "donors": {"NH₃": 1, "H₂O": 7}, "free_energy_kJ_per_mol": 7}]}, "its_clusters_with_outer_waters": [{"hydrogen_bonds_given_to_the_outer_waters": 16, "hydrogen_bonds_taken_from_them": 4, "ωB97M-V_charge_on_them_e": 0.75, "B3LYP-D4_bonds_to_the_centre_Å": {"NH₃": [2.685], "H₂O": [2.582, 2.588, 2.603, 2.622, 2.633, 2.637, 2.647, 2.657]}, "ωB97M-V_chemical_potential_less_that_with_no_outer_waters_kJ_per_mol": -25.1}], "the_first_cluster's_B3LYP-D4_atoms_Å": "Ce 0.000 0.000 0.000; N 0.807 -1.834 1.788; H 1.769 -2.149 1.651; H 0.217 -2.667 1.746; H 0.749 -1.486 2.746; O 1.563 1.836 -1.029; O 1.524 1.010 1.927; O -0.045 -0.121 -2.644; O 2.297 -1.107 -0.674; O -0.798 -2.364 -0.663; O -2.433 0.219 -0.854; O -1.662 -0.378 1.966; O -0.863 2.382 0.716; H 1.097 2.626 -1.387; H 2.067 1.471 -1.780; H 1.027 0.910 2.774; H 1.618 1.980 1.798; H -0.687 -0.791 -2.964; H -0.248 0.706 -3.144; H 2.624 -0.741 -1.527; H 2.971 -0.873 0.014; H -1.255 -2.369 -1.532; H -0.029 -2.974 -0.767; H -3.044 0.563 -0.168; H -2.627 0.747 -1.662; H -1.223 -0.097 2.799; H -2.473 0.169 1.895; H -1.450 2.847 0.073; H -0.091 2.974 0.849; O -3.016 1.869 -2.983; H -2.225 1.972 -3.564; H -3.787 1.796 -3.564; O -1.887 -2.106 -3.225; H -1.736 -2.793 -3.893; H -2.819 -1.854 -3.319; O 2.639 0.124 -3.078; H 3.124 -0.118 -3.880; H 1.696 -0.115 -3.225; O 0.189 3.966 -2.145; H 0.555 4.855 -2.265; H -0.710 4.081 -1.752; O -2.341 3.741 -1.126; H -2.761 3.152 -1.798; H -2.994 4.419 -0.897; O 1.575 -3.741 -0.823; H 1.983 -2.841 -0.817; H 1.803 -4.120 -1.685; O -0.546 2.173 -4.047; H -0.210 2.289 -4.948; H -0.188 2.919 -3.506; O -1.705 2.916 3.316; H -2.645 2.714 3.440; H -1.526 2.721 2.366; O 1.433 3.748 1.433; H 1.398 4.382 2.165; H 2.054 4.124 0.790; O -3.916 1.124 1.314; H -4.824 0.828 1.488; H -3.929 2.087 1.432; O -0.207 0.769 4.032; H -0.744 1.600 3.966; H -0.082 0.588 4.975; O 3.831 -0.378 1.449; H 4.565 0.231 1.277; H 3.079 0.193 1.740"}], "run_times": ["a search by a learned potential (OrbMol-v2, with a cheap continuum), with single points by B3LYP-D4 in C-PCM water in PySCF, 3 runs (3 to 32 atoms): 18 to 670 s each on 8 vCPUs (AMD EPYC, Intel Xeon).", "relaxation of the likeliest forms by B3LYP-D4 in C-PCM water, in PySCF, 4 runs (29 to 32 atoms): 1,793 to 2,567 s each on 16 vCPUs (AMD EPYC).", "a search by a learned potential (OrbMol-v2, with a cheap continuum), with single points and forces by B3LYP-D4 in C-PCM water in PySCF, 2 runs (32 atoms): 616 to 849 s each on 8 vCPUs (AMD EPYC).", "a search by a learned potential (OrbMol-v2, with a cheap continuum and a closed-shell stand-in for the centre), with single points and forces by B3LYP-D4 in C-PCM water in PySCF, 2 runs (29 atoms): 487 to 762 s each on 8 vCPUs (AMD EPYC, Intel Xeon).", "relaxation of the likeliest forms by B3LYP-D4 in C-PCM water, in PySCF (3 atoms): 17 s on 4 vCPUs (AMD EPYC).", "vibrations by B3LYP-D4 in C-PCM water, in PySCF, 2 runs (2 to 3 atoms): 5 to 7 s each on 4 vCPUs (AMD EPYC).", "def2-TZVPD single points in PySCF, in four functionals in SMD water, and in ωB97M-V also in C-PCM and a vacuum, 5 runs (2 to 26 atoms): 5 to 1,298 s each on 4 vCPUs (AMD EPYC, Intel Xeon).", "def2-TZVPD single points in PySCF, in four functionals in SMD water, and in ωB97M-V also in C-PCM and a vacuum, 5 runs (29 to 32 atoms): 719 to 1,354 s each on 8 vCPUs (AMD EPYC).", "vibrations by B3LYP-D4 in C-PCM water, in PySCF, 4 runs (23 to 29 atoms): 945 to 1,991 s each on 16 vCPUs (AMD EPYC).", "a search of outer waters by a learned potential (OrbMol-v2, with a cheap continuum), 4 runs (62 to 65 atoms): 778 to 1,745 s each on 32 vCPUs (AMD EPYC, Intel Xeon).", "relaxation with outer waters by B3LYP-D4 in C-PCM water, in PySCF, 8 runs (62 to 65 atoms): 1,065 to 2,315 s each on 32 vCPUs (AMD EPYC, Intel Xeon).", "a search of outer waters by a learned potential (OrbMol-v2, with a cheap continuum), with a closed-shell stand-in for the centre, 4 runs (62 to 65 atoms): 1,413 to 3,108 s each on 32 vCPUs (AMD EPYC, Intel Xeon).", "def2-TZVPD single points in PySCF, in three functionals in SMD water, 4 runs (62 to 65 atoms): 1,171 to 1,965 s each on 32 vCPUs (AMD EPYC).", "vibrations with outer waters by B3LYP-D4 in C-PCM water, in PySCF, 10 runs (65 atoms): 3,136 to 4,413 s each on 32 vCPUs (AMD EPYC, Intel Xeon).", "a search by a learned potential (OrbMol-v2, with a cheap continuum and a closed-shell stand-in for the centre), with single points by B3LYP-D4 in C-PCM water in PySCF (29 atoms): 443 s on 8 vCPUs (Intel Xeon).", "vibrations by B3LYP-D4 in C-PCM water, in PySCF (29 atoms): 949 s on 32 vCPUs (AMD EPYC).", "relaxation by B3LYP-D4 in C-PCM water, in PySCF (2 atoms): 17 s on 4 vCPUs (AMD EPYC)."]}